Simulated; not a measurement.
{"material": "amorphous C₅₀Si₅₀ at 2.539 g/cm³", "family": "covalent amorphous films", "design": {"base": "Si", "second": "C", "second_percent": 50, "third": null, "third_percent": 0, "fourth": null, "fourth_percent": 0, "packing": 98}, "nominal_atomic_percent": {"C": 50.0, "Si": 50.0}, "method": "One cell of this glass, which learned potentials quenched from the melt and DFT then relaxed. One cell's values scatter about the glass's. Springs hindered gas molecules from forming while it was hot, and where there is Si they also hinder any O from bonding to C or H. The density is an input. So fast a quench leaves far more dangling bonds than a real film has, and the composition may really crystallise or unmix. VASP then calculated the cells in r²SCAN+rVV10 at one k-point, without spin. A cell counts as relaxed if no force is over 0.15 eV/Å. A learned potential proposes how the ions follow a strain or a field, and directions in which it slides are pinned. That can leave one cell's modulus a fifth too high. The moduli are Voigt's averages, an upper bound. Neighbours are counted within 0.4 Å of the sum of their covalent radii but not across four-membered rings, and their means are over the atoms other than hydrogen. The mean bond length averages each kind of bond's median, and leaves out bonds to hydrogen. The formation energy is from the elements' crystals and molecules, whose runs had their own cutoff and k-meshes, with no correction. The electrons' responses are plain r²SCAN's. The spectrum is of independent electrons on a finer mesh, with the empty bands raised by HSE06's shift. The index is at 633 nm, from ε∞ in a finite field, with that spectrum's dispersion. A defect's absorption can pull a cell's index below √ε∞.", "check_against_measurements": {"summary": "Against measurements on deposited films, at their measured densities, this method's mean error, and its root-mean-square error in a change, were: Young's modulus 15% high and 31% (9 cases, and 4 with no value); index 31% high and 76% (10 cases, and 7 with no value); dielectric constant κ 4% low and 23% (13 cases, and 1 with no value). Over amorphous materials of all sorts, they were 1% high and 2% for 50 bond lengths, and 1% high and 13% for 53 coordination numbers. The index did no better than predicting no change. No formation energy or thermal conductivity was compared.", "properties": {"Young's modulus": {"bar": "missed, with an error in a change of 31%, against a bar of 22% and 143% for predicting no change", "least_change_taken_as_resolved": "37%"}, "dielectric constant κ": {"bar": "missed, with an error in a change of 23%, against a bar of 15% and 40% for predicting no change", "least_change_taken_as_resolved": "27%"}, "mean bond length": {"bar": "missed, with an error in a change of 2.7% among films, against a bar of 2% and 22% for predicting no change", "least_change_taken_as_resolved": "4%"}, "mean coordination number": {"bar": "missed, with an error in a change of 13% (15% among films), against a bar of 10% and 69% for predicting no change", "least_change_taken_as_resolved": "17%"}}, "failed": {"refractive index": "an error in a change of 76%, against a bar of 3.5% and 18% for predicting no change"}}, "atoms_in_the_cell": {"C": 50, "Si": 50}, "density_g_per_cm3": 2.539, "youngs_modulus_gpa": 243.601, "mean_coordination": 3.9, "mean_bond_length_angstrom": 1.947, "formation_energy_ev_per_atom": 0.237, "pressure_gpa": -12.788, "bulk_modulus_gpa": 111.581, "shear_modulus_gpa": 107.206, "failures": [], "structure_from_the_learned_potential": {"cubic_cell_side_angstrom": 10.945, "positions_angstrom": {"C": [[2.425, 3.532, 4.732], [7.153, 6.949, 0.096], [3.481, 0.632, 4.769], [4.47, 8.324, 0.148], [5.677, 3.483, 7.301], [3.567, 10.867, 1.625], [10.077, 3.03, 7.278], [3.781, 5.679, 7.047], [3.843, 9.367, 7.162], [1.655, 9.761, 3.747], [0.642, 8.846, 7.616], [2.896, 6.959, 4.752], [4.302, 5.249, 10.508], [10.187, 3.902, 4.228], [0.794, 1.752, 2.391], [9.776, 10.033, 2.236], [5.065, 6.227, 2.449], [10.891, 6.978, 3.368], [5.557, 2.36, 0.596], [6.017, 0.21, 6.722], [5.892, 5.999, 5.017], [7.583, 1.829, 8.889], [7.256, 8.396, 6.174], [4.95, 3.369, 8.466], [7.693, 7.699, 3.158], [8.073, 2.21, 5.7], [8.766, 5.706, 5.841], [1.749, 0.526, 8.627], [10.123, 7.626, 0.676], [2.237, 7.513, 1.61], [1.754, 4.37, 8.806], [9.405, 5.016, 9.088], [9.785, 10.345, 9.769], [10.69, 2.404, 10.331], [6.721, 9.493, 9.119], [4.765, 0.551, 9.677], [8.012, 1.938, 2.572], [4.821, 9.106, 4.036], [6.61, 10.172, 1.367], [8.993, 10.665, 7.156], [8.956, 7.691, 8.532], [2.636, 2.439, 10.9], [5.521, 2.88, 3.773], [0.154, 1.027, 4.953], [7.368, 10.713, 4.112], [7.39, 4.615, 2.425], [6.552, 6.227, 8.136], [0.727, 5.649, 6.281], [0.702, 4.681, 0.903], [1.22, 10.417, 0.33]], "Si": [[0.324, 4.456, 7.731], [8.178, 10.92, 8.914], [5.866, 4.78, 3.609], [7.493, 6.997, 5.042], [9.772, 1.296, 6.327], [5.556, 5.349, 6.744], [9.083, 3.769, 5.783], [1.711, 10.928, 5.31], [10.722, 3.099, 1.244], [7.152, 1.643, 4.205], [7.205, 8.067, 7.957], [5.946, 6.091, 9.884], [10.446, 5.732, 4.809], [4.619, 7.158, 4.075], [2.008, 10.088, 7.467], [2.836, 9.203, 0.693], [6.833, 1.964, 7.067], [3.075, 1.289, 9.473], [10.455, 9.567, 0.453], [4.656, 10.328, 5.676], [3.824, 2.424, 4.454], [3.499, 4.755, 8.677], [8.16, 0.064, 2.354], [4.112, 3.493, 0.322], [9.03, 6.814, 10.23], [9.327, 3.086, 9.058], [0.583, 6.456, 1.437], [9.51, 8.071, 2.529], [2.489, 5.219, 5.57], [7.554, 10.148, 5.954], [2.042, 0.975, 1.212], [5.255, 10.287, 8.276], [9.934, 9.253, 8.157], [3.331, 7.514, 6.661], [8.621, 6.019, 7.74], [6.268, 8.8, 10.887], [0.19, 0.065, 3.205], [6.475, 9.352, 3.175], [1.186, 7.263, 7.175], [5.138, 0.399, 0.738], [3.933, 6.758, 1.0], [1.674, 7.849, 3.498], [0.779, 2.696, 4.132], [5.876, 2.106, 9.66], [9.005, 3.571, 2.702], [3.448, 10.29, 3.365], [6.552, 2.927, 2.032], [1.234, 3.688, 10.385], [6.932, 6.407, 1.922], [0.327, 0.588, 9.842]]}}, "structure_relaxed_by_dft": {"cubic_cell_side_angstrom": 10.945, "positions_angstrom": {"C": [[2.422, 3.53, 4.727], [7.184, 6.994, 0.106], [3.478, 0.632, 4.742], [4.601, 8.101, 10.887], [5.699, 3.523, 7.347], [3.577, 10.774, 1.577], [10.074, 3.012, 7.274], [3.751, 5.705, 7.077], [3.856, 9.373, 7.151], [1.648, 9.75, 3.756], [0.662, 8.843, 7.674], [2.905, 6.945, 4.733], [4.212, 5.254, 10.572], [10.195, 3.894, 4.227], [0.802, 1.727, 2.386], [9.782, 10.026, 2.239], [5.088, 6.215, 2.464], [10.901, 6.964, 3.359], [5.556, 2.348, 0.6], [6.018, 0.225, 6.711], [5.881, 6.026, 5.045], [7.597, 1.832, 8.891], [7.311, 8.412, 6.177], [4.949, 3.423, 8.507], [7.705, 7.712, 3.178], [8.074, 2.2, 5.697], [8.748, 5.697, 5.839], [1.769, 0.522, 8.641], [10.119, 7.627, 0.684], [2.268, 7.513, 1.599], [1.728, 4.317, 8.799], [9.425, 4.991, 9.055], [9.762, 10.342, 9.774], [10.66, 2.374, 10.339], [6.75, 9.517, 9.119], [4.783, 0.536, 9.672], [8.012, 1.943, 2.554], [4.826, 9.104, 4.047], [6.62, 10.175, 1.367], [9.006, 10.661, 7.155], [8.976, 7.683, 8.523], [2.637, 2.413, 10.91], [5.527, 2.892, 3.777], [0.148, 1.006, 4.955], [7.373, 10.73, 4.118], [7.416, 4.637, 2.427], [6.513, 6.31, 8.169], [0.718, 5.654, 6.29], [0.696, 4.657, 0.898], [1.217, 10.395, 0.28]], "Si": [[0.255, 4.483, 7.753], [8.173, 10.923, 8.899], [5.882, 4.804, 3.62], [7.505, 6.981, 5.032], [9.762, 1.289, 6.317], [5.54, 5.409, 6.789], [9.073, 3.767, 5.773], [1.72, 10.929, 5.301], [10.716, 3.041, 1.264], [7.132, 1.662, 4.196], [7.223, 8.087, 7.977], [5.719, 6.432, 9.945], [10.448, 5.724, 4.81], [4.62, 7.153, 4.078], [2.03, 10.073, 7.476], [2.813, 9.157, 0.606], [6.832, 1.981, 7.068], [3.106, 1.288, 9.481], [10.432, 9.555, 0.457], [4.651, 10.341, 5.658], [3.819, 2.426, 4.437], [3.475, 4.789, 8.706], [8.172, 0.071, 2.368], [4.127, 3.462, 0.22], [9.005, 6.825, 10.245], [9.305, 3.055, 9.046], [0.575, 6.45, 1.452], [9.51, 8.07, 2.537], [2.487, 5.222, 5.582], [7.563, 10.187, 5.95], [2.052, 0.941, 1.203], [5.271, 10.284, 8.269], [9.938, 9.252, 8.17], [3.328, 7.528, 6.633], [8.565, 6.016, 7.755], [6.373, 8.82, 10.904], [0.183, 0.058, 3.213], [6.482, 9.357, 3.193], [1.172, 7.298, 7.085], [5.149, 0.379, 0.722], [3.924, 6.664, 1.03], [1.683, 7.843, 3.504], [0.779, 2.683, 4.143], [5.891, 2.098, 9.651], [9.01, 3.569, 2.722], [3.444, 10.266, 3.351], [6.558, 2.951, 2.028], [1.213, 3.631, 10.373], [6.952, 6.431, 1.92], [0.314, 0.573, 9.844]]}}, "run_times": ["melt and quenches on learned NEPs in LAMMPS, and an anneal on PET-MAD-S 1.6, 6 runs (100 atoms): 2,349 to 5,403 s each on 4 vCPUs (AMD EPYC, Intel Xeon).", "r²SCAN+rVV10 relaxation in VASP, 6 runs (100 atoms): 251 to 962 s each on 16 vCPUs (AMD EPYC, Intel Xeon).", "r²SCAN response to a field in VASP, 4 runs (100 atoms): 563 to 1,937 s each on 16 vCPUs (AMD EPYC, Intel Xeon).", "r²SCAN+rVV10 force constants in VASP, 4 runs (100 atoms): 459 to 807 s each on 16 vCPUs (AMD EPYC, Intel Xeon).", "r²SCAN+rVV10 elastic constants in VASP, 6 runs (100 atoms): 517 to 1,372 s each on 16 vCPUs (AMD EPYC, Intel Xeon).", "HSE06 levels in VASP, 4 runs (100 atoms): 65 to 117 s each on 16 vCPUs (AMD EPYC, Intel Xeon).", "r²SCAN optical spectrum in VASP, 4 runs (100 atoms): 262 to 390 s each on 16 vCPUs (AMD EPYC, Intel Xeon)."]}